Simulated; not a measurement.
{"formula": "CuMnIrS4", "space_group": "Imma", "property": "electric field gradients and quadrupole couplings", "method": {"name": "r²SCAN", "program": "dft", "known_error": "These runs use the DFT code's usual PAW data, as the ground state did."}, "notes": ["The gradients are for atoms at rest. Vzz is the tensor's principal value of largest size. A coupling is the size of eQVzz/h, for the isotope's tabulated quadrupole moment Q (Stone, IAEA, INDC(NDS)-0833, 2021). A site's number counts its element's sites in the structure's order.", "Spin–orbit coupling is left out, which can move the gradients at and beside Ir. In our tests it moved some heavy elements' by next to nothing, and Bi's in Bi₂Se₃ by over half.", "The gradients are those of the magnetic state, whose order, uneven filling of the orbitals or slight distortion can give a site a gradient or an asymmetry that the structure's symmetry forbids. Where it makes a site's atoms differ, the largest is given. An NQR line leaves out the hyperfine field of that order, which would split it.", "The remaining notes are on the crystal's structure and ground state.", "Without a U, r²SCAN can turn an insulating sulfide or selenide with moments into a metal, as r²SCAN did GaV₄S₈ in our tests, though most such metals had no gap in HSE06 either.", "r²SCAN can give a metal moments that are too large, or that the real one lacks, and can choose the wrong order."], "caution": "Some of these results are doubtful; see the notes after them.", "values": {"sites": {"Cu": {"Vzz_1e21_V_per_m2": -0.28, "asymmetry": 0.26, "isotope": "63Cu", "quadrupole_coupling_size_MHz": 1.48, "highest_NQR_line_MHz": 0.749}, "Mn": {"Vzz_1e21_V_per_m2": 0.68, "asymmetry": 0.14, "isotope": "55Mn", "quadrupole_coupling_size_MHz": 5.39, "highest_NQR_line_MHz": 1.61}, "Ir": {"Vzz_1e21_V_per_m2": -8.07, "asymmetry": 0.1, "Vzz_axis": "at 42° to its shortest bond (to S)", "isotope": "191Ir", "quadrupole_coupling_size_MHz": 159, "highest_NQR_line_MHz": 79.8}, "S1": {"Vzz_1e21_V_per_m2": 1.53, "asymmetry": 0.45, "isotope": "33S", "quadrupole_coupling_size_MHz": 2.57, "highest_NQR_line_MHz": 1.33}, "S2": {"Vzz_1e21_V_per_m2": 1.84, "asymmetry": 0.31, "isotope": "33S", "quadrupole_coupling_size_MHz": 3.09, "highest_NQR_line_MHz": 1.57}}}, "structure": {"cell": {"a": 6.867, "b": 7.08, "c": 9.767}, "sites": [["Cu", "4e", 0, 0.25, 0.628], ["Mn", "4c", 0.25, 0.25, 0.25], ["Ir", "4a", 0, 0, 0], ["S", "8h", 0, 0.0171, 0.243], ["S", "8i", 0.2298, 0.25, 0.0068]], "relaxed_in": "r²SCAN", "starting_structure": "a calculated one from the Alexandria database"}, "ground_state": {"method": "r²SCAN", "program": "dft", "energy_above_hull_meV_per_atom": 0, "magnetic_order": "ferromagnetic"}, "notes_on_the_results": {"notes": ["Among the atoms of Ir, Vzz lies along 2 different directions.", "By Löwdin's projections in the DFT code, Ir's d orbitals hold 7.82 electrons, and dxy + dx²−y² − (dxz + dyz)/2 − dz² is −0.01, with z along the axis of Vzz. These counts move charge from anions to cations, so they compare only between sites with like neighbours, and to about 0.03 electron. A positive imbalance makes Vzz more positive, but uneven p orbitals, which aren't counted, often outweigh it.", "The gradient at Ir is less sure than the known error says.", "At Cu, Mn, S1 and S2, a coarser mesh of k-points may change the gradient by up to a quarter, or by 0.04 × 10²¹ V/m² where it is small."]}, "run_times": {"this_property": ["r²SCAN single point with electric field gradients (14 atoms, 800 k-points, spin-polarised): 66 s on 16 vCPUs (Intel Xeon).", "r²SCAN single point with electric field gradients on a coarser k-mesh as a check (14 atoms, 7×7×7 k-mesh, spin-polarised): 1.7 min on 4 vCPUs (Intel Xeon).", "r²SCAN single point (14 atoms, 384 k-points, spin-polarised): 57 s on 16 vCPUs (AMD EPYC).", "Together these used 40 vCPU-minutes."]}}